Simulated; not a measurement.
{"series": "Films of Ni (fcc) with diffuse faces", "what_changes": "the face and the current's direction", "about": "These values are gathered from the members' own records, and the series may have further members that aren't given here. A pair of members is compared in the methods that have both. The methods disagree on it if two put it in opposite orders, each by more than any stated margin, and it's otherwise too close to tell if one is within that margin. Signs are counted likewise. A percentage is null where the mean size is within the margin. Agreement between methods doesn't show that they're right.", "quantities": [{"quantity": "the resistivity at 10 nm and 295 K, in µΩ cm", "methods_and_checks": ["Plane-wave PAW DFT, on perfect crystals, each at its functional's own 0 K lattice. Each film or square line is a flawless single crystal at 295 K, with the bulk's bands, and with walls that are assumed to scatter every electron diffusely. Grain boundaries, liners, surface states and confinement are left out, so the narrowest widths only show that model's limit. It's solved in the relaxation-time approximation, in which each state takes the transport time of the nearest patch of the Fermi surface in the bulk's full Boltzmann solution for scattering by phonons. A mean is over 192 evenly spread orientations, as for long grains in series. This model passed its lab check on elemental metals' films. With diffuse faces the main method differed from 16 measured rises in resistivity of thin single-crystal films, of 6 elemental metals and nearly all from one laboratory, by 39% on average (12 too low), where our limit for passing is 50%, and gave about half of the one magnet's. It differed from 12 less certain values by a factor of 1.5 on average. An earlier study of this model missed a stricter limit on more films. Lines are unchecked. No compound has a firm check. The indices count a conventional cell whose a, b and c are 3.47, 3.47 and 3.47 Å. Our search can't find a magnetic order that needs a wider cell, or that is lower only once its own lattice has relaxed. A magnet's two spins are assumed to conduct apart, with no mixing and no scattering by magnons, so its resistivity can be far too low and its paths far too long."], "members": [{"member": "(001), with the current along [110]"}, {"member": "(001), with the current at right angles to [110]"}, {"member": "(110), with the current along [1-10]"}, {"member": "(110), with the current at right angles to [1-10]"}, {"member": "(111), with the current along [10-1]"}, {"member": "(111), with the current at right angles to [10-1]"}]}]}